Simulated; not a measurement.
{"formula": "CaSnO3", "space_group": "Pnma", "property": "a first look at the mean thermal expansion and, from orthorhombic up, each axis's", "method": {"name": "quasi-harmonic phonons in a learned potential, starting from the crystal as relaxed in r²SCAN", "program": "the learned potential PET-MAD", "settings": {"potential": "PET-MAD"}, "run_in": "PET-MAD", "by_quantity": ["bulk modulus: PET-MAD, Reuss's bound at 300 K, on a structure that the potential relaxed and DFT didn't", "Grüneisen parameter: PET-MAD, quasi-harmonic to first order, on a structure that the potential relaxed and DFT didn't, at 300 K", "heat capacity: PET-MAD, quasi-harmonic to first order, at constant pressure, on a structure that the potential relaxed and DFT didn't, at 300 K", "linear thermal expansion: PET-MAD, quasi-harmonic to first order, on a structure that the potential relaxed and DFT didn't, at 300 K; a mean over directions", "mean linear thermal expansion: PET-MAD, quasi-harmonic to first order, on a structure that the potential relaxed and DFT didn't; a mean over directions"], "in_general": "The potential, not DFT, relaxes the crystal, whose phonons are calculated with it pulled and pushed. Grüneisen's relation gives the expansion, at the volume of 0 K. A potential's phonons can change erratically with strain. Which axis expands most is often wrong. The potential gives the forces and stresses. Our own scripts relax the crystal and take its compliance and force constants by finite differences, phonopy interpolates those, and the scripts sum over the modes.", "caveats": ["The phonons are on a dense mesh, with the crystal pulled and pushed a little. The axes are those of its cell in Pnma, with a = 5.68, b = 7.90 and c = 5.52 Å. The values along them are very unsure: the length of our pulls alone can part two equivalent directions by 10 × 10⁻⁶/K, as it did when hcp Zr was treated as orthorhombic. It leaves out electrons, spins, defects, melting and other changes of phase, and any anharmonicity beyond the modes' shift with strain.", "This first-order formula was chosen here over the full quasi-harmonic one because it matched measured expansions better, and this crystal may have been among those compared."]}, "structure": {"cell": {"a": 5.684, "b": 7.894, "c": 5.513}, "sites": [["Ca", "4c", 0.0533, 0.25, 0.4859], ["Sn", "4a", 0, 0, 0], ["O", "4c", 0.4614, 0.25, 0.6036], ["O", "8d", 0.2013, 0.5543, 0.6979]], "relaxed_in": "r²SCAN", "starting_structure": "a measured one from the Crystallography Open Database"}, "values": {"mean_linear_thermal_expansion_at_300_K_by_a_learned_potential_in_10⁻⁶/K": 8.1, "mean_linear_thermal_expansion_from_300_to_1000_K_by_a_learned_potential_in_10⁻⁶/K": 9.6, "mean_Grüneisen_parameter_at_300_K_by_a_learned_potential": 1.42, "thermal_pressure_coefficient_at_300_K_by_a_learned_potential_in_MPa/K": 3.75, "Reuss_bulk_modulus_at_300_K_by_a_learned_potential_in_GPa": "152.7 (and 159.2 at 0 K without vibrations)", "heat_capacity_at_constant_pressure_at_300_K_by_a_learned_potential_in_J/(K·mol_of_atoms)": 20.0, "thermal_expansion_along_a_at_300_K_by_a_learned_potential_in_10⁻⁶/K": 2.1, "thermal_expansion_along_b_at_300_K_by_a_learned_potential_in_10⁻⁶/K": 11.3, "thermal_expansion_along_c_at_300_K_by_a_learned_potential_in_10⁻⁶/K": 10.8}, "notes_on_the_results": {"notes": ["Thermal expansion, quasi-harmonic to first order, in the learned potential PET-MAD, which learned r²SCAN. The potential itself relaxed the crystal, to 12.38 Å³ per atom, and every value here is for that structure, which DFT didn't relax. The phonons are on a dense mesh, with the crystal pulled and pushed a little. The axes are those of its cell in Pnma, with a = 5.68, b = 7.90 and c = 5.52 Å. The values along them are very unsure: the length of our pulls alone can part two equivalent directions by 10 × 10⁻⁶/K, as it did when hcp Zr was treated as orthorhombic. It leaves out electrons, spins, defects, melting and other changes of phase, and any anharmonicity beyond the modes' shift with strain.", "At 300 K the mean linear coefficient is 8.1 × 10⁻⁶/K: 2.1 along a, 11.3 along b and 10.8 along c. The mean coefficient is 3.1 at 100 K, 6.4 at 200 K, 8.9 at 400 K, 9.4 at 500 K, 9.8 at 700 K, 10.1 at 1000 K and 10.2 at 1300 K, and averages 9.6 from 300 to 1000 K. The modes and the stiffness are kept as at 0 K, so a real crystal's coefficient usually rises further when hot.", "At 300 K the coefficient is the mean Grüneisen parameter, 1.42, times the heat capacity, 2.64 J/(K cm³), over three times the bulk modulus, 154.9 GPa by Reuss's bound, all at the volume that zero-point motion gives at 0 K. The first two multiply to the thermal pressure coefficient, by which the pressure rises at fixed volume: 3.75 MPa/K.", "The lowest third of the modes, at 154 cm⁻¹ on average and with 37% of their kinetic energy on Sn, have a Grüneisen parameter of 1.33, and add 3.0 × 10⁻⁶/K to the mean coefficient. For the middle third (299 cm⁻¹, 57% on O) those are 1.39 and 2.8, and for the highest (540 cm⁻¹, 94% on O) 1.61 and 2.3.", "If the cell were held, the thermal pressure would grow by 2.85 along a, 4.21 along b and 4.02 along c, in MPa/K. The compliances that turn that into strain, at the volume of 0 K, are S₁₁ = 4.53, S₂₂ = 4.55, S₃₃ = 5.14, S₁₂ = −1.02, S₁₃ = −1.63 and S₂₃ = −1.24 per TPa.", "Zero-point motion changes the static crystal's volume by +0.77%, and warming to 300 K by a further +0.40%. That takes the bulk modulus from the static crystal's 159.2 GPa to 152.7. The heat capacity at 300 K is 19.8 J/(K·mol of atoms) at constant volume, and 20.0 at constant pressure."]}, "run_times": {"this_calculation": ["The learned potential PET-MAD, relaxation (20 atoms): 12 s on 4 vCPUs (Intel Xeon).", "The learned potential PET-MAD, relaxation, and quasi-harmonic phonons in supercells (20-atom unit cell): 4.7 min on 4 vCPUs (Intel Xeon).", "Together these used 20 vCPU-minutes."]}}